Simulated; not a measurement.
{"formula": "NaRaH3", "space_group": "Pm-3m", "property": "electric field gradients and quadrupole couplings", "method": {"name": "r²SCAN", "program": "dft", "known_error": "In our tests on 74 crystals, 83 quadrupole couplings of various elements lay typically 10% from the measured ones, and within 25% four times in five, though small ones can be far off."}, "notes": ["The gradients are for atoms at rest. Vzz is the tensor's principal value of largest size. A coupling is the size of eQVzz/h, for the isotope's tabulated quadrupole moment Q (Stone, IAEA, INDC(NDS)-0833, 2021).", "Our tests had no ²H.", "The values leave out spin–orbit coupling.", "The remaining notes are on the crystal's structure and ground state.", "Nearly all the compounds of Ra from which the hull is built are copies of like elements' compounds, so a missing competing phase is likelier than usual.", "The gap in r²SCAN is typically 20 to 30% too narrow, by our tests."], "structure": {"cell": {"a": 4.338}, "sites": [["Na", "1a", 0, 0, 0], ["Ra", "1b", 0.5, 0.5, 0.5], ["H", "3d", 0.5, 0, 0]], "relaxed_in": "r²SCAN", "starting_structure": "a guess, made by putting other elements into another crystal's structure, with its cell estimated from like compounds, by learned potentials and a fit to DFT's volumes"}, "values": {"sites": {"Na": {"Vzz_1e21_V_per_m2": 0.0}, "Ra": {"Vzz_1e21_V_per_m2": 0.0}, "H": {"Vzz_1e21_V_per_m2": 0.178, "asymmetry": 0.0, "Vzz_axis": "along ⟨100⟩ (towards a neighbouring Na)", "isotope": "2H", "quadrupole_coupling_size_MHz": 0.012, "highest_NQR_line_MHz": 0.009}}}, "ground_state": {"method": "r²SCAN", "program": "dft", "energy_above_hull_meV_per_atom": 0, "magnetic_order": "none"}, "notes_on_the_results": {"notes": ["Among the atoms of H, Vzz lies along 3 different directions."]}, "run_times": {"this_property": ["r²SCAN single point with electric field gradients (5 atoms, 500 k-points): 5 s on 4 vCPUs (Intel Xeon)."]}}